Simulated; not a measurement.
{"formula": "Ba6NiIn2", "space_group": "P2_1/c", "property": "Bader charges", "method": {"name": "r²SCAN, with Bader's analysis of the density", "program": "our DFT code", "known_error": "In our tests on over 100 crystals, our DFT code's and VASP's mean charges of an element differed by 0.01 e in the median, and by about 0.3 e at most, in perchlorates, where our DFT code's match a calculation with all the electrons."}, "notes": ["A Bader charge is not an oxidation state: in a salt it's usually smaller, and in an alloy it also counts how the atoms share the space.", "Our own script averages the atoms' charges, and gives any maximum of the density on a bond between two like atoms of a non-metal or metalloid to those atoms.", "Electrons between the atoms, as in an electride, count as an atom's unless the density has a maximum there.", "The remaining notes are on the crystal's structure and ground state.", "r²SCAN can give a metal moments that are too large, or that the real one lacks, and can choose the wrong order."], "values": {"mean_charges_e": {"Ba": 0.94, "Ni": -1.4, "In": -2.0}, "mean_basin_volumes_Å3": {"Ba": 40.0, "Ni": 33.9, "In": 68.8}, "electrons_outside_the_atoms_per_formula_unit": 0.23}, "structure": {"cell": {"a": 8.036, "b": 8.936, "c": 14.085, "beta": 124.19}, "sites": [["Ba", "4e", 0.1188, 0.1928, 0.4445], ["Ba", "4e", 0.2616, 0.673, 0.4476], ["Ba", "4e", 0.3519, 0.0227, 0.2484], ["Ni", "2a", 0, 0, 0], ["In", "4e", 0.2138, 0.0981, 0.7478]], "relaxed_in": "r²SCAN", "starting_structure": "a calculated one from the Alexandria database"}, "ground_state": {"method": "r²SCAN", "program": "our DFT code", "energy_above_hull_meV_per_atom": 81, "magnetic_order": "ferromagnetic"}, "notes_on_the_results": {"notes": ["The density has maxima away from the nuclei, whose 0.23 electrons per formula unit belong to no atom."]}, "run_times": {"this_property": ["Our DFT code, r²SCAN single point with Bader charges (18 atoms, 120 k-points, spin-polarised): 3.2 min on 16 vCPUs (Intel Xeon)."]}}